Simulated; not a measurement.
{"formula": "Mg2VN3", "space_group": "C2/c", "property": "orbital make-up of the electronic states", "method": {"name": "r²SCAN, with Löwdin's projections of the states", "program": "our DFT code", "known_error": "In our tests on 61 crystals, our DFT code and VASP agreed within 0.05 eV on a centre and 1 point on a share nine times in ten, but another choice of orbitals often changes a share by 10 to 60% of itself, and typically moves a centre by 0.1 eV, or by 0.3 for an early metal's d and 0.7 for a metal's p."}, "notes": ["Our DFT code projects the states on free atoms' orbitals, made orthogonal by Löwdin's method, and our own script averages over energy, so counts and shares are approximate.", "A shell's centre is the mean energy of the middle 80% of its filled states, over all its element's atoms, and its marks are the means around their 10% and 90% points. Its count includes its share of the bonds, so a formally empty shell has one too.", "What a shell has below the lowest energy that is counted, as in the 2s bands of N, O and F, is left out, so its count can be short.", "Energies are from the valence-band top, and states are counted down to −12 eV. A shell may have gaps between its marks, so its centre is a mean and needn't be a level. Weight in a distant band can pull a mark far out, and the centre too.", "The shares of the highest filled and the lowest empty state are means over any states that are degenerate with them. Those within 0.3 eV can differ, since a flatter band nearby can outweigh that state.", "The rest of the states lies in shells that aren't named, such as most elements' outer s, or in no orbital, as between the atoms. Most metals' empty p shells aren't projected on, so their neighbours' counts and shares take in part of that weight."], "caution": "The crystal's structure or ground state is in some doubt; see the notes after the results.", "values": {"filled_shells": {"V 3d": {"electrons_per_atom": 3.1, "centre_eV": -3.88, "lower_mark_eV": -5.3, "upper_mark_eV": -2.1}, "N 2p": {"electrons_per_atom": 4.5, "centre_eV": -3.15, "lower_mark_eV": -5.1, "upper_mark_eV": -1.2}}, "shares_within_0.3_eV_of_the_valence_band_top_percent": {"N 2p": 94, "V 3d": 3, "the rest": 3}, "shares_within_0.3_eV_of_the_conduction_band_bottom_percent": {"V 3d": 74, "N 2p": 18, "the rest": 8}, "shares_of_the_highest_filled_state_percent": {"N 2p": 98, "V 3d": 1, "the rest": 2}, "shares_of_the_lowest_empty_state_percent": {"V 3d": 75, "N 2p": 16, "the rest": 10}}, "structure": {"cell": {"a": 9.304, "b": 5.967, "c": 5.461, "beta": 118.22}, "sites": [["Mg", "8f", 0.1669, 0.0834, 0.0819], ["V", "4e", 0, 0.4157, 0.25], ["N", "4e", 0, 0.117, 0.25], ["N", "8f", 0.1505, 0.4347, 0.0602]], "relaxed_in": "r²SCAN", "starting_structure": "a guess, made by putting other elements into another crystal's structure, and relaxing or resizing it with learned potentials"}, "ground_state": {"method": "r²SCAN", "program": "our DFT code", "energy_above_hull_meV_per_atom": 21, "magnetic_order": "none"}, "notes_on_the_results": {"notes": ["The remaining notes are on the crystal's structure and ground state.", "The crystal lies 21 meV per atom above another structure of this formula, one from the Materials Project in space group Cmc2_1.", "At its size, the gap in r²SCAN is typically 20 to 40% too narrow, by our tests, and can be under half the real one."]}, "run_times": {"this_property": ["Our DFT code, r²SCAN single point with density of states (12 atoms, 6×6×6 k-mesh, 12×12×12 k-mesh for the density of states): 25 s on 16 vCPUs (AMD EPYC)."]}}